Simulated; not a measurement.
{"formula": "K2HfBr6", "space_group": "Fm-3m", "property": "refractive index and optical absorption", "method": {"name": "r²SCAN+rVV10 by independent particles, moved to HSE06's gap, without excitons, local fields, phonons or spin–orbit coupling", "program": "dft", "known_error": "In our tests on 54 crystals with direct gaps over 1.2 eV, it missed the refractive index measured below the gap by 3% on average, while Abbe numbers were about a quarter too high, and absorption near the edge was often only half the measured."}, "notes": ["The onsets rest on HSE06's gap, which is too narrow in such halides, and leave out excitons, which lower a real edge and so take back part of that error. In our tests on five, that gap lay from 1.5 eV under the measured edge of absorption to 0.3 above it.", "The remaining notes are on the crystal's structure and ground state.", "The gap of a halide in r²SCAN+rVV10 is typically 25 to 35% too narrow, by our tests.", "With spin–orbit coupling a gap in r²SCAN+rVV10 is usually too narrow, so it needn't be nearer the real one than the gap without."], "caution": "Some of these results are doubtful; see the notes after them.", "values": {"refractive_index_at_long_wavelengths": 1.88, "electronic_permittivity": 3.54, "refractive_index_at_589_nm": 1.94, "abbe_number": 21, "onset_of_direct_absorption_at_1_per_μm_eV": 4.35, "onset_above_band_gap_eV": 0.14, "onset_of_direct_absorption_at_10_per_μm_eV": 4.57, "direct_absorption_at_589_nm_per_μm": 0, "efficiency_of_an_ideal_solar_cell_0.5_μm_thick_by_direct_absorption_percent": 0.0}, "structure": {"cell": {"a": 10.475}, "sites": [["K", "8c", 0.25, 0.25, 0.25], ["Hf", "4a", 0, 0, 0], ["Br", "24e", 0.2483, 0, 0]], "relaxed_in": "r²SCAN+rVV10", "starting_structure": "a calculated one from the Alexandria database"}, "ground_state": {"method": "r²SCAN+rVV10", "program": "dft", "energy_above_hull_meV_per_atom": 17, "magnetic_order": "none"}, "notes_on_the_results": {"notes": ["Every transition is moved up by 0.76 eV, which makes the least direct gap 4.21 eV, as in HSE06. That is also its band gap.", "The transition across r²SCAN+rVV10's least direct gap, at Γ, is forbidden or nearly so: its Kane energy 2|p|²/m is under 0.01 eV. The first transition at that point whose mean Kane energy is 1 eV or more lies 0.30 eV higher.", "Up to 11 eV, the mean ε₂, smoothed by 0.1 eV, has peaks of 6.0 at 4.8 eV and 5.8 at 9.2 eV.", "Spin–orbit coupling, which is left out, narrows the least direct gap by 0.17 eV, and may move the onsets by as much.", "The remaining notes are on the crystal's structure and ground state.", "The crystal lies 17 meV per atom above another structure of this formula, one from Alexandria in space group P2_1/c."]}, "run_times": {"this_property": ["HSE06 single point with band energies (9 atoms, 16 k-points, bands at 2 k-points): 6 s on 16 vCPUs (AMD EPYC).", "r²SCAN+rVV10 single point with independent-particle optics (9 atoms, 4×4×4 k-mesh, 99 bands, k·p interpolation between the k-points): 43 s on 4 vCPUs (Intel Xeon).", "r²SCAN+rVV10 single point with independent-particle optics (9 atoms, 4×4×4 k-mesh, 1 k-point for the optics, 26 empty bands): 20 s on 4 vCPUs (Intel Xeon).", "Together these used 5.8 vCPU-minutes."]}}